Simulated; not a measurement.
{"material": "amorphous SiO₂/largely crystalline HfO₂ with an oxide layer of 75% Ge and 25% Sr", "family": "dipole layers between amorphous silica and largely crystalline hafnia", "design": {"dopant": "Ge", "codopant": "Sr", "share": 25}, "added_cations_1e14_per_cm2": {"Ge": 5.44, "Sr": 1.81}, "method": "Learned potentials made this structure. NEP89 quenched the two films, and PET-MAD relaxed them, and then, with every mass set to 25 u, melted the middle of the stack at 5000 K, held it at 3200 K for 4.5 ps, cooled it to 1400 K in 9 ps and then to 100 K, and relaxed it. r²SCAN at 500 eV (PAW, Γ point, dipole correction) then relaxed it for up to 12 steps, towards 0.12 eV/Å. Atoms tagged 0 stayed where the potentials put them, and those tagged 2 moved as one body. The undoped stacks' and crystalline oxides' values were calculated beforehand in the DFT code, with the same PAW files. A threshold shift is the vacuum step of a blank, which is the same stack with a layer of HfO₂, less this stack's.", "check_against_measurements": "This method missed its check: for six elements, differences between mean shifts were 0.32 V off, where 0.25 was allowed and predicting no change gives 0.44. That supports a large change's direction, and not its size. The other quantities are unchecked. No measured shift was compared for Ge. Measured with Sr alone, in other stacks: the most negative of five caps of unknown dose (Kirsch et al., Applied Physics Letters, 2008), whose shifts were 0.25 to 0.6 V in size (Sivasubramani et al., VLSI Symposium 2007).", "limits": "There is no silicon channel, gate metal or fixed charge, and the layer was put at the interface by hand. The potentials have no explicit long-range electrostatics. PET-MAD's energies favour large dipoles more than r²SCAN's do, so it probably exaggerates differences between layers. The slab's free faces can set its gap. The melt's height is fixed by an assumed volume for each oxide, which the added thickness mostly repeats.", "note": "This is one small glass. Its step scatters from glass to glass by 0.6 to 1.2 V, depending on the layer, so only the mean of many is a prediction. A state's shares are as the DFT code divides it among the atoms, and another division would give other shares.", "zero_of_the_shifts": "The blank only adds HfO₂ to HfO₂, which should shift nothing, yet its vacuum step lies 0.26 ± 0.05 V from that of the stack with no layer, for an unknown cause. So the zero of these shifts is unsure by about that much, and those from the blank were mostly more negative than the measured ones.", "threshold_shift_of_all_cells_V": {"mean": -0.5, "standard_error": 0.07, "cells": 128, "mean_from_the_stack_with_no_layer": -0.235}, "r2SCAN": {"vacuum_step_hafnia_less_silica_eV": -1.765, "slab_gap_eV": 3.782, "highest_filled_state_shares": {"O": 0.94, "Si": 0.04, "Hf": 0.0, "Ge": 0.0, "Sr": 0.02}, "lowest_empty_state_shares": {"O": 0.41, "Si": 0.0, "Hf": 0.55, "Ge": 0.04, "Sr": 0.0}, "threshold_shift_V": -0.011, "largest_force_left_eV_per_angstrom": 0.524, "dopants": {"Ge": {"effective_coordination_number": 4.23, "oxygen_bond_angstrom": 1.775, "share_of_its_oxygens_on_Si": 0.26, "share_of_its_oxygens_on_Hf": 0.61}, "Sr": {"effective_coordination_number": 5.22, "oxygen_bond_angstrom": 2.511, "share_of_its_oxygens_on_Si": 0.64, "share_of_its_oxygens_on_Hf": 0.36}}, "Si_O_Si_bridges": 43, "oxygens_on_one_Si": 10, "O_O_bonds": 0}, "structure_from_the_learned_potentials": {"cell_angstrom": [10.5, 10.5, 30.0], "elements": "O O Si O Si Si Si O O O O Si O O O O O O O Si O Si O Si O Si Si O O Si O Si O O O O O Si O O Si O Si Si O O Si O O O O Si Si O O O Si O Si O O O O O O O O Si O Si Si O O O O O Hf O O Hf Hf Hf O O Hf O O O O O Hf O O Hf Hf Hf Hf O O O O O Hf O Hf O O O Hf O O O O O O O Hf Hf Hf Hf Hf O Hf Hf O O O O O O Hf O O Hf O O O Hf O O Hf O O O Ge O Ge O O Sr Ge O Sr O O O Ge O O O Ge Ge O O O O", "tags": "1010111001001001011010101001001001000011101110100000010011100111011000101121211111112112222112121211112112212112222211111121211111112111122111111111111111111111111111", "positions_angstrom": [[3.35, 1.427, 10.377], [4.858, 1.587, 7.936], [4.952, 6.801, 9.883], [4.294, 5.002, 7.014], [7.964, 1.33, 14.234], [3.407, 0.512, 11.762], [6.94, 9.166, 14.673], [9.667, 4.363, 6.419], [8.791, 8.791, 8.562], [4.427, 9.832, 11.505], [9.619, 6.216, 8.082], [8.195, 3.984, 7.04], [4.18, 5.892, 10.894], [8.882, 0.385, 5.468], [7.023, 5.058, 6.683], [9.84, 3.633, 10.736], [2.601, 3.229, 6.203], [2.033, 10.336, 12.321], [7.436, 2.341, 10.6], [2.325, 1.642, 6.304], [8.159, 10.235, 14.506], [7.65, 1.052, 6.313], [6.346, 1.649, 14.321], [9.894, 7.629, 8.819], [2.778, 8.155, 13.764], [5.708, 5.776, 7.271], [1.197, 8.036, 6.543], [8.662, 6.831, 12.498], [0.794, 8.129, 8.14], [0.125, 5.529, 6.988], [5.892, 7.905, 10.712], [8.999, 10.402, 8.568], [2.305, 1.253, 7.907], [5.599, 4.233, 19.119], [0.942, 1.291, 5.561], [7.701, 0.554, 7.865], [5.988, 5.991, 8.859], [3.509, 1.893, 8.814], [6.98, 10.282, 11.292], [6.076, 8.94, 13.316], [10.437, 4.188, 12.163], [0.524, 9.231, 5.69], [5.884, 9.167, 11.71], [1.56, 9.17, 13.397], [0.526, 5.725, 11.986], [8.339, 3.732, 8.636], [10.164, 7.11, 11.933], [3.242, 3.494, 8.823], [4.696, 9.592, 7.38], [5.389, 7.23, 6.61], [7.774, 2.646, 6.261], [4.857, 0.524, 6.678], [4.173, 8.086, 7.287], [7.582, 4.906, 11.052], [3.883, 7.493, 8.781], [3.593, 0.827, 5.695], [8.283, 3.685, 10.235], [3.877, 1.613, 12.87], [7.934, 5.367, 12.591], [1.544, 5.079, 7.648], [6.196, 0.616, 5.78], [8.566, 1.417, 12.696], [1.144, 3.303, 12.672], [10.079, 7.528, 10.393], [0.556, 6.672, 5.922], [9.166, 0.45, 10.105], [0.344, 8.318, 12.756], [10.387, 0.167, 6.048], [2.803, 8.039, 6.427], [2.924, 4.26, 7.418], [8.058, 0.97, 11.196], [10.269, 0.291, 7.658], [5.051, 2.679, 21.328], [8.521, 0.848, 21.719], [6.129, 4.446, 22.709], [4.486, 3.068, 17.083], [1.854, 6.193, 23.686], [5.053, 6.222, 21.282], [0.421, 4.405, 20.456], [1.42, 6.137, 20.0], [6.458, 3.091, 17.84], [3.648, 1.245, 17.811], [8.397, 3.779, 17.782], [8.522, 8.067, 21.689], [9.539, 0.944, 23.463], [3.008, 4.51, 20.1], [7.725, 2.639, 20.099], [6.127, 0.946, 22.716], [8.325, 2.694, 23.81], [3.184, 7.944, 23.647], [7.017, 6.199, 22.09], [2.767, 8.148, 16.57], [1.96, 5.716, 18.104], [1.854, 9.69, 23.689], [4.11, 7.947, 21.828], [7.018, 2.695, 22.091], [1.511, 2.654, 20.028], [8.323, 6.188, 23.806], [7.843, 6.188, 20.149], [0.475, 7.928, 20.388], [8.78, 2.254, 15.264], [3.122, 0.941, 19.933], [9.541, 4.444, 23.451], [8.113, 1.136, 17.806], [3.814, 4.589, 18.24], [3.18, 0.942, 23.637], [0.103, 2.686, 22.747], [7.894, 8.145, 17.819], [7.018, 9.696, 22.094], [8.497, 4.391, 21.748], [2.548, 6.325, 21.809], [8.323, 9.69, 23.816], [0.102, 6.192, 22.75], [0.101, 9.69, 22.759], [6.127, 7.946, 22.718], [0.814, 4.439, 24.523], [4.154, 4.441, 21.829], [4.113, 0.937, 21.788], [6.666, 9.979, 17.919], [8.969, 4.415, 19.701], [0.4, 5.56, 16.721], [7.611, 7.738, 15.0], [9.54, 7.944, 23.459], [9.012, 7.88, 19.655], [3.182, 4.446, 23.635], [2.953, 7.925, 19.657], [5.607, 1.209, 18.299], [2.572, 9.609, 21.789], [10.142, 9.68, 18.802], [6.188, 9.688, 16.002], [0.691, 9.698, 16.733], [5.069, 9.677, 21.264], [0.814, 0.944, 24.532], [9.07, 0.918, 19.722], [4.583, 6.41, 14.958], [9.0, 5.736, 16.137], [10.132, 2.536, 18.932], [1.853, 2.691, 23.684], [0.813, 7.939, 24.531], [7.626, 9.729, 19.879], [1.539, 9.73, 19.945], [4.558, 6.418, 17.825], [4.806, 9.319, 18.273], [2.577, 2.676, 21.836], [4.633, 1.97, 14.466], [0.262, 3.622, 16.46], [3.79, 7.932, 18.058], [10.291, 7.918, 16.501], [9.999, 6.132, 18.778], [1.117, 2.035, 14.667], [2.986, 7.073, 15.13], [9.111, 4.351, 13.123], [3.327, 4.021, 11.759], [4.426, 3.721, 14.214], [1.732, 5.883, 15.257], [6.603, 5.318, 13.466], [8.583, 7.366, 16.372], [0.05, 1.018, 16.676], [2.162, 10.163, 18.003], [0.538, 0.884, 20.545], [9.471, 2.444, 17.026], [5.582, 4.964, 14.842], [1.098, 9.954, 14.741], [6.428, 4.404, 16.201], [2.39, 2.775, 18.257], [3.594, 1.167, 15.619]]}, "structure_after_r2SCAN": {"cell_angstrom": [10.5, 10.5, 30.0], "elements": "O O Si O Si Si Si O O O O Si O O O O O O O Si O Si O Si O Si Si O O Si O Si O O O O O Si O O Si O Si Si O O Si O O O O Si Si O O O Si O Si O O O O O O O O Si O Si Si O O O O O Hf O O Hf Hf Hf O O Hf O O O O O Hf O O Hf Hf Hf Hf O O O O O Hf O Hf O O O Hf O O O O O O O Hf Hf Hf Hf Hf O Hf Hf O O O O O O Hf O O Hf O O O Hf O O Hf O O O Ge O Ge O O Sr Ge O Sr O O O Ge O O O Ge Ge O O O O", "tags": "1010111001001001011010101001001001000011101110100000010011100111011000101121211111112112222112121211112112212112222211111121211111112111122111111111111111111111111111", "positions_angstrom": [[3.447, 1.451, 10.373], [4.858, 1.587, 7.936], [4.958, 6.796, 9.866], [4.294, 5.002, 7.014], [8.019, 1.084, 14.079], [3.53, 0.506, 11.725], [7.08, 8.934, 14.489], [9.667, 4.363, 6.419], [8.791, 8.791, 8.562], [4.553, 9.845, 11.418], [9.619, 6.216, 8.082], [8.195, 3.984, 7.04], [4.215, 5.908, 10.918], [8.882, 0.385, 5.468], [7.023, 5.058, 6.683], [9.952, 3.362, 10.593], [2.601, 3.229, 6.203], [2.134, 10.244, 12.144], [7.467, 2.268, 10.595], [2.325, 1.642, 6.304], [8.31, 9.99, 14.304], [7.65, 1.052, 6.313], [6.405, 1.322, 13.986], [9.894, 7.629, 8.819], [3.116, 8.038, 13.4], [5.708, 5.776, 7.271], [1.197, 8.036, 6.543], [8.949, 6.566, 12.636], [0.794, 8.129, 8.14], [0.125, 5.529, 6.988], [5.96, 7.889, 10.594], [8.999, 10.402, 8.568], [2.305, 1.253, 7.907], [5.774, 3.527, 18.792], [0.942, 1.291, 5.561], [7.701, 0.554, 7.865], [5.988, 5.991, 8.859], [3.509, 1.893, 8.814], [7.101, 10.199, 11.234], [6.168, 8.764, 13.176], [10.671, 3.942, 11.94], [0.524, 9.231, 5.69], [5.97, 9.116, 11.607], [1.808, 8.953, 13.109], [0.675, 5.492, 11.675], [8.339, 3.732, 8.636], [10.325, 6.867, 11.818], [3.242, 3.494, 8.823], [4.696, 9.592, 7.38], [5.389, 7.23, 6.61], [7.774, 2.646, 6.261], [4.857, 0.524, 6.678], [4.173, 8.086, 7.287], [7.813, 4.798, 11.096], [3.883, 7.493, 8.781], [3.593, 0.827, 5.695], [8.38, 3.567, 10.21], [3.895, 1.532, 12.92], [8.242, 5.096, 12.652], [1.544, 5.079, 7.648], [6.196, 0.616, 5.78], [8.744, 1.291, 12.62], [1.412, 3.084, 12.393], [9.968, 7.434, 10.383], [0.556, 6.672, 5.922], [9.26, 0.44, 10.073], [0.638, 8.042, 12.532], [10.387, 0.167, 6.048], [2.803, 8.039, 6.427], [2.924, 4.26, 7.418], [8.144, 0.904, 11.151], [10.269, 0.291, 7.658], [5.345, 2.196, 20.962], [8.825, 0.426, 21.284], [6.435, 3.974, 22.275], [5.19, 2.103, 16.448], [2.16, 5.72, 23.252], [5.376, 5.759, 20.835], [0.788, 3.948, 20.01], [1.8, 5.66, 19.484], [6.878, 2.385, 17.668], [4.016, 0.562, 17.477], [8.654, 3.38, 17.419], [8.822, 7.553, 21.284], [9.846, 0.472, 23.03], [3.359, 4.115, 19.551], [8.014, 2.212, 19.65], [6.434, 0.474, 22.282], [8.632, 2.221, 23.376], [3.49, 7.472, 23.213], [7.323, 5.726, 21.657], [2.916, 7.747, 16.218], [2.281, 5.225, 17.554], [2.161, 9.218, 23.255], [4.418, 7.462, 21.404], [7.324, 2.223, 21.657], [1.933, 2.24, 19.501], [8.63, 5.716, 23.372], [8.157, 5.711, 19.717], [0.764, 7.457, 19.97], [8.613, 2.045, 15.225], [3.359, 0.468, 19.547], [9.847, 3.972, 23.017], [8.236, 0.558, 17.567], [4.325, 4.109, 17.623], [3.486, 0.47, 23.203], [0.409, 2.214, 22.313], [8.12, 7.691, 17.513], [7.324, 9.224, 21.66], [8.822, 3.913, 21.304], [2.864, 5.834, 21.365], [8.629, 9.218, 23.383], [0.408, 5.719, 22.316], [0.408, 9.218, 22.325], [6.433, 7.474, 22.284], [1.121, 3.967, 24.09], [4.439, 3.976, 21.347], [4.425, 0.46, 21.363], [6.891, 9.502, 17.755], [9.345, 4.016, 19.291], [0.711, 5.293, 16.215], [7.7, 7.472, 14.78], [9.846, 7.472, 23.025], [9.32, 7.412, 19.273], [3.488, 3.974, 23.202], [3.175, 7.499, 19.258], [5.861, 0.666, 18.374], [2.881, 9.142, 21.377], [10.353, 9.261, 18.446], [6.364, 9.457, 15.83], [0.82, 9.375, 16.409], [5.372, 9.193, 20.821], [1.12, 0.472, 24.099], [9.393, 0.493, 19.306], [4.835, 6.264, 14.599], [9.223, 5.358, 15.74], [10.471, 2.132, 18.434], [2.159, 2.219, 23.25], [1.119, 7.466, 24.097], [7.944, 9.218, 19.593], [1.774, 9.288, 19.604], [4.818, 6.057, 17.591], [4.881, 8.99, 17.848], [2.87, 2.256, 21.37], [4.799, 1.747, 14.627], [0.583, 3.338, 15.927], [3.969, 7.523, 17.657], [10.476, 7.554, 16.137], [10.342, 5.686, 18.34], [1.509, 1.586, 14.222], [3.215, 6.863, 14.68], [9.451, 4.064, 13.033], [3.587, 3.911, 11.734], [4.533, 3.525, 14.272], [1.945, 5.682, 14.684], [6.948, 4.869, 13.558], [8.77, 6.972, 16.023], [0.173, 0.704, 16.222], [2.308, 9.752, 17.66], [0.837, 0.511, 20.108], [9.847, 2.248, 16.584], [5.737, 4.762, 14.782], [1.29, 9.597, 14.487], [6.158, 4.325, 16.381], [2.966, 2.325, 17.766], [3.6, 0.656, 15.375]]}, "run_times": ["melt and quench of 2 cells with the learned potential PET-MAD, 64 runs (166 atoms): 2,012 to 7,295 s each on 4 vCPUs (AMD EPYC, Intel Xeon).", "r²SCAN relaxation, 128 runs (166 atoms): 103 to 1,021 s each on 16 vCPUs (AMD EPYC, Intel Xeon).", "HSE06 single point, 4 runs (166 atoms): 735 to 802 s each on 16 vCPUs (AMD EPYC, Intel Xeon)."]}